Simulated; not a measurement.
{"formula": "NaAsF6", "space_group": "Fm-3m", "property": "Seebeck coefficient against doping and temperature", "of": {"carriers": "holes"}, "method": {"name": "Boltzmann equation at a constant relaxation time, on HSE06's bands with spin–orbit coupling, as our own script fitted them to its levels and r²SCAN's", "program": "The DFT code and BoltzTraP2 26.3.1", "known_error": "In our only tests with gaps over 1 eV in r²SCAN, on three oxides and TiCoSb, whose gaps reach 2.2 eV, it fell short of all 14 measured coefficients, typically by a third."}, "notes": ["BoltzTraP2 interpolated the bands from 30 k-points that symmetry leaves distinct, and misses further points near the edges by about 1 meV.", "Each mass is that of one parabolic band with as many holes and the same conductivity or Seebeck coefficient.", "While one sign of carrier conducts, the coefficient depends on how the relaxation time changes with energy, and not on its length. The second set of values has scattering in proportion to the density of states, which in doped crystals missed measurements by more, nearly always falling short, and sometimes had the wrong sign.", "Doping only moves the Fermi level in the static crystal's bands, which is crude at 10²¹ per cm³. Phonon drag and polarons are left out, and whether the crystal can be so doped or so heated isn't calculated.", "The remaining notes are on the crystal's structure and ground state.", "A real form can lie above another if it is made at high pressure or temperature. DFT can also misrank two forms, as r²SCAN puts rutile above anatase, and hcp Co above bcc.", "The gap of a halide in r²SCAN is typically 25 to 35% too narrow, by our tests."], "caution": "Some of these results are doubtful; see the notes after them.", "structure": {"cell": {"a": 8.009}, "sites": [["Na", "4a", 0, 0, 0], ["As", "4b", 0.5, 0.5, 0.5], ["F", "24e", 0.2833, 0, 0]], "relaxed_in": "r²SCAN", "starting_structure": "a calculated one from the Materials Project"}, "values": {"net_doping_per_cm3": [1e+18, 1e+19, 1e+20, 1e+21], "seebeck_coefficient_microvolt_per_K": {"300 K": [849, 651, 452, 254], "600 K": [893, 695, 496, 297], "900 K": [911, 713, 514, 315]}, "seebeck_coefficient_with_scattering_by_density_of_states_microvolt_per_K": {"300 K": [820, 622, 424, 228], "600 K": [879, 681, 482, 284], "900 K": [906, 707, 509, 310]}, "conductivity_over_relaxation_time_1e18_per_ohm_m_s": {"300 K": [0.0033, 0.033, 0.33, 3.2], "600 K": [0.0022, 0.022, 0.22, 2.2], "900 K": [0.0016, 0.016, 0.16, 1.6]}, "fermi_level_below_the_valence_band_top_eV": {"300 K": [-0.2, -0.14, -0.08, -0.02], "600 K": [-0.45, -0.33, -0.21, -0.09], "900 K": [-0.72, -0.54, -0.36, -0.18]}, "conductivity_mass_in_electron_masses": {"300 K": [8.6, 8.6, 8.6, 8.8], "600 K": [13, 13, 13, 13], "900 K": [17, 17, 17, 18]}, "seebeck_mass_in_electron_masses": {"300 K": [16, 16, 16, 15], "600 K": [11, 11, 11, 11], "900 K": [8.5, 8.5, 8.5, 8.3]}, "highest_power_factor_over_relaxation_time_1e10_W_per_m_K2_s": {"300 K": 21, "600 K": 19, "900 K": 16}, "doping_at_that_power_factor_per_cm3": {"300 K": 1e+21, "600 K": 1e+21, "900 K": 1e+21}, "seebeck_coefficient_at_that_power_factor_microvolt_per_K": {"300 K": 254, "600 K": 297, "900 K": 315}, "gap_of_these_bands_eV": 8.1}, "ground_state": {"method": "r²SCAN", "program": "dft", "energy_above_hull_meV_per_atom": 10, "magnetic_order": "none"}, "notes_on_the_results": {"notes": ["The holes are so heavy that they may hop rather than move in bands, which the calculation assumes.", "The bands are r²SCAN's, corrected by a fit to HSE06's own levels at 37 k-points. Near the edges the fit misses a point that is left out of it by about 1 meV, on average.", "The bands have a gap of 8.10 eV, against a gap of 6.54 eV in r²SCAN with spin–orbit coupling.", "Within 0.3 eV of their top, the valence bands have maxima at Γ (one valley, shared by 2 bands) and at Γ (one valley, 0.04 eV lower).", "The highest power factor is sought among the dopings of 10¹⁷ to 10²¹ per cm³ that give the coefficient the carriers' own sign, and leave the Fermi level within 0.5 eV of the gap. At 300, 600 and 900 K it is still rising at one of those limits.", "The remaining notes are on the crystal's structure and ground state.", "The crystal lies 10 meV per atom above another structure of this formula, one from the Materials Project in space group R-3."]}, "run_times": {"this_property": ["r²SCAN+SOC single point with band energies, 2 runs (8 atoms, 4×4×4 k-mesh): 11 s (bands at 8 k-points) and 15 s (bands at 20 k-points) on 4 vCPUs (Intel Xeon).", "r²SCAN+SOC single point with band energies (8 atoms, 4×4×4 k-mesh, bands at 38 k-points): 7 s on 16 vCPUs (AMD EPYC).", "Gaussian-process model of a hybrid's correction to the bands, 3 runs: 1 s each on 4 vCPUs (AMD EPYC), summing to 3 s.", "HSE06+SOC single point with band energies, 2 runs (8 atoms, 4×4×4 k-mesh, light settings): 85 s (bands at 18 k-points) and 1.7 min (bands at 11 k-points) on 16 vCPUs (Intel Xeon).", "BoltzTraP2, band interpolation and Boltzmann transport (8 atoms, 10 bands, 30 irreducible k-points): 8 s on 4 vCPUs (AMD EPYC).", "BoltzTraP2, band interpolation and search for valleys (8 atoms, 10 bands, 30 irreducible k-points): 4 s on 4 vCPUs (AMD EPYC).", "Together these used 55 vCPU-minutes."]}}